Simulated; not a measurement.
{"formula": "FrAs4O6Br", "space_group": "P6/mmm", "property": "electric field gradients and quadrupole couplings", "method": {"name": "r²SCAN+rVV10", "program": "dft", "known_error": "In our tests on 74 crystals, 83 quadrupole couplings of various elements lay typically 10% from the measured ones, and within 25% four times in five, though small ones can be far off."}, "notes": ["The gradients are for atoms at rest. Vzz is the tensor's principal value of largest size. A coupling is the size of eQVzz/h, for the isotope's tabulated quadrupole moment Q (Stone, IAEA, INDC(NDS)-0833, 2021).", "We haven't compared a gradient at Fr with measurement, so the known error doesn't cover it.", "The values leave out spin–orbit coupling.", "The remaining notes are on the crystal's structure and ground state.", "Nearly all the compounds of Fr from which the hull is built are copies of like elements' compounds, so a missing competing phase is likelier than usual.", "The gap in r²SCAN+rVV10 is typically 20 to 30% too narrow, by our tests."], "caution": "Some of these results are doubtful; see the notes after them.", "values": {"sites": {"Fr": {"Vzz_1e21_V_per_m2": -1.95, "asymmetry": 0.0}, "As": {"Vzz_1e21_V_per_m2": -24.9, "asymmetry": 0.0, "isotope": "75As", "quadrupole_coupling_size_MHz": 187, "highest_NQR_line_MHz": 93.5}, "O": {"Vzz_1e21_V_per_m2": 10.3, "asymmetry": 0.89, "isotope": "17O", "quadrupole_coupling_size_MHz": 6.38, "highest_NQR_line_MHz": 1.72}, "Br": {"Vzz_1e21_V_per_m2": 0.42, "asymmetry": 0.0, "Vzz_axis": "along c", "isotope": "79Br", "quadrupole_coupling_size_MHz": 3.17, "highest_NQR_line_MHz": 1.58}}}, "structure": {"cell": {"a": 5.276, "c": 9.683}, "sites": [["Fr", "1a", 0, 0, 0], ["As", "4h", "1/3", "2/3", 0.3097], ["O", "6i", 0.5, 0, 0.2093], ["Br", "1b", 0, 0, 0.5]], "relaxed_in": "r²SCAN+rVV10", "starting_structure": "a guess, made by putting other elements into another crystal's structure, with its cell estimated from like compounds, by learned potentials and a fit to DFT's volumes"}, "ground_state": {"method": "r²SCAN+rVV10", "program": "dft", "energy_above_hull_meV_per_atom": 0, "magnetic_order": "none"}, "notes_on_the_results": {"notes": ["By Löwdin's projections, Br's p orbital along the axis of Vzz holds 1.88 electrons, and the two across it 1.86 each on average. These counts move charge from anions to cations, so they compare only between sites with like neighbours, and to about 0.03 electron. In our tests an imbalance of under 0.2 electron followed the gradient poorly.", "Where the asymmetry is near 1, Vzz's sign and axis say little."]}, "run_times": {"this_property": ["r²SCAN+rVV10 single point with electric field gradients (12 atoms, 196 k-points): 37 s on 4 vCPUs (Intel Xeon).", "r²SCAN+rVV10 single point (12 atoms, 196 k-points): 38 s on 4 vCPUs (Intel Xeon).", "Together these used 5.0 vCPU-minutes."]}}